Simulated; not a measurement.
{"material": "amorphous SiO₂/largely crystalline HfO₂ with an oxide layer of 50% Be and 50% C, at 3.6×10¹⁴ cations/cm²", "family": "thinner and thicker dipole layers between amorphous silica and largely crystalline hafnia", "design": {"dopant": "Be", "codopant": "C", "share": 50, "cations": 4}, "added_cations_1e14_per_cm2": {"Be": 1.81, "C": 1.81}, "method": "Learned potentials made this structure. NEP89 quenched the two films, and PET-MAD relaxed them, and then, with every mass set to 25 u, melted the middle of the stack at 5000 K, held it at 3200 K for 4.5 ps, cooled it to 1400 K in 9 ps and then to 100 K, and relaxed it. r²SCAN at 500 eV (PAW, Γ point, dipole correction) then relaxed it for up to 12 steps, towards 0.12 eV/Å. Atoms tagged 0 stayed where the potentials put them, and those tagged 2 moved as one body. The undoped stacks' and crystalline oxides' values were calculated beforehand in the DFT code, with the same PAW files. A threshold shift is the vacuum step of a blank, which is the same stack with a layer of HfO₂, less this stack's. In trials with C alone, at eight cations a cell, no chain of bonds joined the silica to the hafnia in 12 of 16 cells. The shift of such a cell is that of two separate faces with the oxide between them, and not of a bonded gate stack. About half of the carbon was free CO₂. The blank's layer has as many cations as this one. What HSE06 adds to the blank is taken from a blank with eight. No cell was tested for whether bonds still join the silica to the hafnia.", "check_against_measurements": "At this dose the method failed its check. With La, Al and Y, mean shifts from the blank were 0.165 V off, where predicting no shift gives 0.166, though the three came out in the measured order. From the stack with no layer, which wasn't the check's zero, they were 0.05 V off. The measured values were interpolated or scaled from other doses, and the other elements and quantities are unchecked at this one. No measured shift was compared for Be. No measured shift was compared for C.", "limits": "There is no silicon channel, gate metal or fixed charge, and the layer was put at the interface by hand. The potentials have no explicit long-range electrostatics. PET-MAD's energies favour large dipoles more than r²SCAN's do, so it probably exaggerates differences between layers. The slab's free faces can set its gap. The melt's height is fixed by an assumed volume for each oxide, which the added thickness mostly repeats.", "note": "This is one small glass. Its step scatters from glass to glass by 0.6 to 1.2 V, depending on the layer, so only the mean of many is a prediction. A state's shares are as the DFT code divides it among the atoms, and another division would give other shares.", "zero_of_the_shifts": "The blank only adds HfO₂ to HfO₂, which should shift nothing, yet its vacuum step lies 0.21 ± 0.05 V from that of the stack with no layer, for an unknown cause. So the zero of these shifts is unsure by about that much, and those from the blank were mostly more negative than the measured ones. This layer's mean shift is negative from the blank and positive from the stack with no layer, so the calculation doesn't show which way it moves a threshold.", "threshold_shift_of_all_cells_V": {"mean": -0.078, "standard_error": 0.097, "cells": 120, "mean_from_the_stack_with_no_layer": 0.145}, "r2SCAN": {"vacuum_step_hafnia_less_silica_eV": -0.985, "slab_gap_eV": 4.499, "highest_filled_state_shares": {"O": 0.95, "Si": 0.0, "Hf": 0.05, "C": 0.0, "Be": 0.0}, "lowest_empty_state_shares": {"O": 0.39, "Si": 0.0, "Hf": 0.6, "C": 0.0, "Be": 0.0}, "threshold_shift_V": -0.075, "largest_force_left_eV_per_angstrom": 0.443, "dopants": {"Be": {"effective_coordination_number": 2.76, "oxygen_bond_angstrom": 1.58, "share_of_its_oxygens_on_Si": 0.17, "share_of_its_oxygens_on_Hf": 0.83}, "C": {"effective_coordination_number": 2.44, "oxygen_bond_angstrom": 1.221, "share_of_its_oxygens_on_Si": 0.0, "share_of_its_oxygens_on_Hf": 0.8}}, "Si_O_Si_bridges": 43, "oxygens_on_one_Si": 10, "O_O_bonds": 0}, "structure_from_the_learned_potentials": {"cell_angstrom": [10.5, 10.5, 28.0], "elements": "O O Si O O O O Si Si O O Si O O O Si O O Si Si Si O O Si O O O Si O O Si Si O O O O O Si Si O O O Si Si O O Si O O Si O O O O O O O O O Si O Si Si O O O O Si Si O O Si Hf O O O Hf Hf O O O Hf O Hf O Hf Hf O O Hf Hf O O O O Hf O O O O Hf Hf O Hf Hf O O O O O O O O O Hf Hf Hf Hf O O O O O Hf O O Hf O O O O Hf O O O Hf Hf O O O Hf O O O O C Be Be O O C O O O", "tags": "1000101110101100011011011111001100111011010100010001010111100101000010001122121211112122222221222112121221121122111212221221111111121222112212211111111111", "positions_angstrom": [[10.101, 3.426, 9.567], [0.514, 7.755, 8.164], [7.578, 5.099, 6.203], [5.448, 2.96, 7.557], [9.435, 2.069, 11.328], [6.96, 9.418, 5.986], [9.361, 7.793, 11.867], [9.114, 3.658, 10.856], [2.596, 0.57, 9.575], [1.35, 4.02, 5.619], [0.528, 9.758, 18.179], [0.034, 3.964, 6.603], [1.246, 1.405, 9.815], [7.919, 3.699, 16.649], [3.249, 5.728, 5.849], [6.077, 6.374, 8.457], [7.47, 6.648, 5.629], [9.85, 6.249, 9.864], [10.2, 1.804, 9.874], [3.808, 7.034, 6.613], [6.162, 3.145, 10.667], [7.619, 3.718, 10.254], [5.039, 7.69, 5.784], [3.336, 8.346, 14.272], [1.142, 6.477, 11.844], [7.866, 9.851, 10.652], [6.26, 1.531, 10.699], [5.309, 5.604, 11.569], [6.71, 7.757, 7.89], [0.316, 5.029, 7.794], [6.533, 0.058, 9.991], [3.916, 9.297, 11.35], [4.504, 6.445, 7.987], [2.979, 3.756, 7.69], [9.475, 4.876, 11.923], [3.009, 0.092, 11.045], [8.185, 5.856, 14.268], [4.164, 3.02, 8.514], [10.053, 6.401, 11.462], [8.976, 10.126, 13.127], [4.05, 3.232, 5.366], [2.009, 6.04, 9.481], [5.555, 2.891, 5.951], [8.335, 9.089, 12.054], [9.461, 0.794, 8.797], [3.743, 1.508, 8.922], [9.966, 0.881, 7.267], [5.302, 9.587, 10.52], [0.534, 10.145, 6.955], [2.902, 4.169, 6.099], [2.411, 9.718, 8.694], [5.984, 6.177, 10.129], [6.595, 4.036, 5.439], [5.833, 4.07, 11.971], [0.008, 2.388, 6.991], [3.811, 9.174, 12.966], [5.562, 6.378, 12.958], [3.674, 5.492, 11.437], [3.221, 7.948, 10.799], [0.559, 6.25, 8.805], [9.084, 4.483, 6.037], [7.092, 2.392, 17.384], [1.488, 8.949, 7.609], [4.854, 3.644, 9.816], [8.576, 0.774, 6.457], [6.12, 1.372, 5.776], [6.996, 5.216, 7.738], [7.029, 0.372, 6.712], [2.522, 6.502, 10.945], [2.605, 8.134, 6.723], [6.599, 0.377, 8.336], [6.583, 7.89, 6.265], [6.914, 5.421, 17.437], [2.86, 9.046, 19.004], [6.525, 5.558, 22.626], [1.606, 0.31, 20.82], [3.986, 3.909, 18.512], [2.717, 9.057, 21.102], [7.05, 8.411, 12.713], [9.382, 3.808, 20.621], [5.21, 5.714, 18.425], [1.268, 5.296, 17.168], [3.859, 3.886, 14.09], [9.001, 4.214, 14.924], [4.082, 2.06, 22.59], [3.929, 5.724, 15.363], [0.13, 0.307, 22.207], [4.136, 0.311, 20.626], [9.331, 2.06, 22.581], [2.72, 2.06, 21.111], [7.967, 5.557, 21.098], [9.33, 5.563, 22.577], [6.526, 9.053, 22.626], [9.428, 0.536, 16.384], [1.274, 2.058, 22.634], [5.381, 0.304, 22.211], [4.133, 3.807, 20.627], [0.284, 1.859, 18.848], [3.102, 2.546, 12.366], [6.852, 3.806, 20.819], [3.998, 7.42, 18.534], [5.38, 7.305, 22.204], [2.203, 1.116, 16.368], [5.38, 3.806, 22.212], [7.968, 2.057, 21.104], [8.116, 5.725, 19.018], [2.744, 5.527, 18.987], [1.603, 3.808, 20.821], [8.029, 6.952, 16.837], [5.448, 8.499, 17.77], [9.38, 7.307, 20.615], [6.853, 0.306, 20.817], [3.963, 0.29, 17.36], [0.307, 4.613, 15.558], [8.37, 0.535, 14.798], [0.128, 3.808, 22.209], [5.586, 9.757, 16.289], [2.717, 5.56, 21.104], [1.272, 5.56, 22.628], [9.384, 0.312, 20.619], [0.098, 4.603, 18.459], [4.131, 7.305, 20.62], [6.525, 2.054, 22.63], [2.061, 0.44, 18.451], [7.91, 1.903, 18.704], [7.196, 9.3, 15.231], [9.432, 0.377, 18.368], [4.793, 8.207, 15.105], [4.1, 0.555, 15.193], [0.474, 7.206, 17.163], [2.928, 6.919, 16.767], [0.128, 7.307, 22.201], [8.408, 9.08, 18.87], [1.599, 7.308, 20.809], [4.083, 9.056, 22.576], [7.967, 9.057, 21.096], [6.792, 7.279, 14.284], [5.79, 3.272, 17.802], [6.851, 7.307, 20.809], [1.274, 9.055, 22.626], [9.244, 7.344, 18.36], [9.332, 9.058, 22.572], [4.081, 5.56, 22.582], [3.122, 4.327, 16.654], [2.162, 8.873, 15.254], [3.387, 0.703, 16.228], [10.399, 3.353, 19.285], [1.685, 7.957, 16.387], [6.752, 1.15, 16.379], [2.935, 2.253, 18.992], [3.488, 3.22, 13.202], [2.98, 6.767, 14.005], [8.548, 2.444, 14.23], [5.84, 5.775, 15.679]]}, "structure_after_r2SCAN": {"cell_angstrom": [10.5, 10.5, 28.0], "elements": "O O Si O O O O Si Si O O Si O O O Si O O Si Si Si O O Si O O O Si O O Si Si O O O O O Si Si O O O Si Si O O Si O O Si O O O O O O O O O Si O Si Si O O O O Si Si O O Si Hf O O O Hf Hf O O O Hf O Hf O Hf Hf O O Hf Hf O O O O Hf O O O O Hf Hf O Hf Hf O O O O O O O O O Hf Hf Hf Hf O O O O O Hf O O Hf O O O O Hf O O O Hf Hf O O O Hf O O O O C Be Be O O C O O O", "tags": "1000101110101100011011011111001100111011010100010001010111100101000010001122121211112122222221222112121221121122111212221221111111121222112212211111111111", "positions_angstrom": [[10.046, 3.446, 9.54], [0.514, 7.755, 8.164], [7.578, 5.099, 6.203], [5.448, 2.96, 7.557], [9.479, 2.043, 11.301], [6.96, 9.418, 5.986], [9.38, 7.796, 11.773], [9.113, 3.623, 10.876], [2.568, 0.6, 9.53], [1.35, 4.02, 5.619], [0.811, 10.02, 17.764], [0.034, 3.964, 6.603], [1.245, 1.477, 9.682], [8.2, 3.942, 16.264], [3.249, 5.728, 5.849], [6.077, 6.374, 8.457], [7.47, 6.648, 5.629], [9.859, 6.186, 9.871], [10.202, 1.828, 9.831], [3.808, 7.034, 6.613], [6.141, 3.156, 10.698], [7.61, 3.734, 10.325], [5.039, 7.69, 5.784], [3.496, 8.682, 14.174], [1.142, 6.448, 11.858], [7.838, 9.83, 10.553], [6.262, 1.539, 10.715], [5.323, 5.648, 11.6], [6.71, 7.757, 7.89], [0.316, 5.029, 7.794], [6.515, 0.08, 9.959], [3.907, 9.413, 11.284], [4.504, 6.445, 7.987], [2.979, 3.756, 7.69], [9.533, 4.828, 11.965], [2.943, 0.173, 11.015], [8.33, 6.037, 14.048], [4.164, 3.02, 8.514], [10.063, 6.385, 11.459], [9.06, 10.162, 12.906], [4.05, 3.232, 5.366], [2.01, 6.1, 9.494], [5.555, 2.891, 5.951], [8.348, 9.086, 11.939], [9.461, 0.794, 8.797], [3.743, 1.508, 8.922], [9.966, 0.881, 7.267], [5.245, 9.638, 10.387], [0.534, 10.145, 6.955], [2.902, 4.169, 6.099], [2.411, 9.718, 8.694], [5.996, 6.194, 10.143], [6.595, 4.036, 5.439], [5.794, 4.094, 11.985], [0.008, 2.388, 6.991], [4.01, 9.474, 12.874], [5.525, 6.355, 13.06], [3.689, 5.568, 11.419], [3.164, 8.039, 10.864], [0.559, 6.25, 8.805], [9.084, 4.483, 6.037], [7.387, 2.669, 17.019], [1.488, 8.949, 7.609], [4.849, 3.642, 9.82], [8.576, 0.774, 6.457], [6.12, 1.372, 5.776], [6.996, 5.216, 7.738], [7.029, 0.372, 6.712], [2.517, 6.573, 10.964], [2.605, 8.134, 6.723], [6.599, 0.377, 8.336], [6.583, 7.89, 6.265], [7.149, 5.609, 17.156], [3.13, 9.288, 18.619], [6.824, 5.83, 22.248], [1.905, 0.582, 20.442], [4.248, 4.19, 18.132], [3.016, 9.329, 20.724], [7.069, 8.406, 12.616], [9.682, 4.081, 20.243], [5.518, 5.948, 18.221], [1.537, 5.54, 16.743], [3.503, 4.056, 13.736], [9.259, 4.393, 14.484], [4.382, 2.332, 22.212], [4.148, 5.94, 14.831], [0.429, 0.579, 21.829], [4.435, 0.583, 20.248], [9.63, 2.332, 22.203], [3.019, 2.332, 20.733], [8.266, 5.83, 20.72], [9.629, 5.835, 22.199], [6.825, 9.325, 22.248], [9.695, 0.823, 16.024], [1.573, 2.33, 22.256], [5.68, 0.576, 21.833], [4.432, 4.079, 20.249], [0.577, 2.101, 18.517], [2.378, 2.897, 12.067], [7.151, 4.078, 20.441], [4.266, 7.648, 18.158], [5.679, 7.577, 21.826], [2.488, 1.523, 16.025], [5.68, 4.078, 21.834], [8.268, 2.329, 20.726], [8.438, 5.993, 18.628], [3.008, 5.782, 18.614], [1.902, 4.08, 20.443], [8.174, 7.236, 16.454], [5.725, 8.791, 17.499], [9.679, 7.579, 20.237], [7.152, 0.578, 20.439], [4.202, 0.6, 17.023], [0.55, 4.845, 15.139], [8.561, 0.749, 14.51], [0.427, 4.08, 21.832], [5.806, 10.058, 16.044], [3.016, 5.832, 20.726], [1.572, 5.832, 22.25], [9.684, 0.584, 20.241], [0.421, 4.772, 18.027], [4.43, 7.577, 20.242], [6.824, 2.326, 22.252], [2.338, 0.71, 18.096], [8.21, 2.177, 18.33], [7.425, 9.518, 15.033], [9.729, 0.645, 18.01], [4.982, 8.499, 14.927], [4.375, 0.914, 14.864], [0.683, 7.436, 16.831], [3.159, 7.16, 16.43], [0.427, 7.579, 21.824], [8.673, 9.372, 18.495], [1.899, 7.58, 20.432], [4.382, 9.328, 22.198], [8.266, 9.329, 20.718], [7.028, 7.491, 14.358], [6.088, 3.549, 17.457], [7.15, 7.579, 20.431], [1.574, 9.327, 22.248], [9.462, 7.635, 17.958], [9.631, 9.33, 22.194], [4.38, 5.832, 22.204], [3.416, 4.61, 16.266], [2.384, 9.273, 15.174], [3.653, 1.07, 15.884], [10.695, 3.593, 18.923], [1.922, 8.254, 16.221], [7.009, 1.418, 16.041], [3.217, 2.531, 18.625], [2.939, 3.488, 12.878], [3.022, 7.166, 13.793], [8.684, 2.628, 13.86], [5.956, 6.073, 15.551]]}, "run_times": ["melt and quench of 2 cells with the learned potential PET-MAD, 64 runs (154 atoms): 2,190 to 4,213 s each on 4 vCPUs (AMD EPYC, Intel Xeon).", "r²SCAN relaxation, 121 runs (154 atoms): 111 to 4,008 s each on 16 vCPUs (AMD EPYC, Intel Xeon).", "HSE06 single point, 4 runs (154 atoms): 328 to 388 s each on 16 vCPUs (AMD EPYC)."]}